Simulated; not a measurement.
{"formula": "C20H28Cl2CoN8O12", "space_group": "P-1", "property": "magnetic ground state among collinear orders", "method": {"name": "r²SCAN+rVV10", "program": "dft", "known_error": "On insulators without a U in our tests, it told rightly whether a magnet has a net moment or is an antiferromagnet in 124 of 135, missed measured ordered moments by 0.4 μB on average, and gave an order to 9 of 22 that really have none. Its competing phases and elements may have used any of our builds. Put on one zero, their energies agreed within 0.13 meV per atom in nine of ten, but about one magnetic run in fifty ended in another state."}, "notes": ["The moments are spins alone, and a site's is that within a sphere whose radius is about 0.4 of its atom's shortest bond.", "A label such as N3 counts that element's sites, in the structure's order.", "Without a U, the gap in r²SCAN+rVV10 of a compound with moments on an open d shell can be several times too narrow."], "caution": "Some of these results are doubtful; see the notes after them.", "structure": {"cell": {"a": 8.115, "b": 8.374, "c": 10.515, "alpha": 79.39, "beta": 90.85, "gamma": 76.49}, "sites": [["Co", "1a", 0, 0, 0], ["C", "2i", -0.0009, 0.7254, 0.3727], ["C", "2i", 0.0531, 0.207, 0.755], ["C", "2i", 0.1523, 0.6339, 0.9588], ["C", "2i", 0.1971, 0.2073, 0.8383], ["C", "2i", 0.1956, 0.8872, 0.5792], ["C", "2i", 0.2498, 0.7402, 0.5096], ["C", "2i", 0.3322, 0.2754, 0.7965], ["C", "2i", 0.3075, 0.1387, 0.0509], ["C", "2i", 0.4574, 0.2755, 0.8879], ["C", "2i", 0.4425, 0.2099, 1.0173], ["O", "2i", 0.1028, 0.3233, 0.3247], ["O", "2i", 0.1492, 0.8081, 0.9255], ["O", "2i", 0.3004, 0.3758, 0.4702], ["O", "2i", 0.2881, 0.8528, 0.7004], ["O", "2i", 0.3285, 0.4419, 0.2441], ["O", "2i", 0.385, 0.1581, 0.3522], ["N", "2i", 0.0663, 0.872, 0.1931], ["N", "2i", 0.1464, 0.7689, 0.3896], ["N", "2i", 0.1881, 0.1354, 0.9632], ["N", "2i", 0.1871, 0.8583, 0.2807], ["H", "2i", 0.0556, 0.3451, 0.5505], ["H", "2i", 0.0647, 0.6017, 0.8934], ["H", "2i", 0.0619, 0.9031, 0.5998], ["H", "2i", 0.116, 0.6082, 0.0582], ["H", "2i", 0.1953, 0.8308, 0.8394], ["H", "2i", 0.2147, 1.0017, 0.5183], ["H", "2i", 0.2808, 0.5594, 0.9535], ["H", "2i", 0.2325, 0.6257, 0.57], ["H", "2i", 0.3385, 0.3258, 0.6947], ["H", "2i", 0.2943, 0.0811, 0.1501], ["H", "2i", 0.3822, 0.7227, 0.4853], ["H", "2i", 0.4078, 0.8496, 0.6855], ["H", "2i", 0.4647, 0.7885, 0.9086], ["H", "2i", 0.4359, 0.6723, 0.142], ["Cl", "2i", 0.2783, 0.3267, 0.3468]], "relaxed_in": "r²SCAN+rVV10", "starting_structure": "a measured one from the Crystallography Open Database"}, "values": {"magnetic_order": "ferromagnetic", "kind_of_order_is_decided_in_this_method": false, "net_moment_μB_per_formula_unit": 3.0, "magnetisation_T": 0.051, "site_moments_μB": {"Co": 2.57, "N3": 0.03}, "list_of_orders": [{"order": "spins opposed in all of the Co–Co pairs at 8.11 Å, all at 8.37 Å and all at 10.52 Å", "energy_meV_per_magnetic_atom": -0.1}, {"order": "spins opposed in all of the Co–Co pairs at 8.11 Å, all at 8.37 Å and none at 10.52 Å", "energy_meV_per_magnetic_atom": -0.1}, {"order": "spins opposed in all of the Co–Co pairs at 8.11 Å, none at 8.37 Å and all at 10.52 Å", "energy_meV_per_magnetic_atom": -0.1}, {"order": "spins opposed in all of the Co–Co pairs at 8.11 Å, none at 8.37 Å and none at 10.52 Å", "energy_meV_per_magnetic_atom": -0.1}, {"order": "parallel spins", "energy_meV_per_magnetic_atom": 0}]}, "ground_state": {"method": "r²SCAN+rVV10", "program": "dft", "energy_above_hull_meV_per_atom": 480}, "notes_on_the_results": {"notes": ["By their coarse meshes of k-points, the list's energies can be several meV off.", "Its volume ends 8% smaller than in the measured structure from which it began. The calculation leaves out thermal and zero-point expansion.", "The magnetic order is undecided, since the lowest states are too close to rank with confidence. One of them has opposed spins and no net moment, and the values are for another. The spins lie 8.1 Å or more apart and hardly couple, so they would be paramagnetic at all but the lowest temperatures.", "This is the lowest state found from 13 collinear starts. The list's distances and energies, per Co, are from rougher runs with fewer k-points, on the structure relaxed from parallel spins. With the full k-points, and relaxed only where that promised a gain, the best other state lies within 0.1 meV per Co of it. The list leaves out further states, from 0.0 up.", "Other spin states of Co were relaxed from the one that is given, of a net 3 μB per Co, with any net moment held. They kept its symmetry, so another distortion could lower them. The state of 1 μB lies 14 meV per Co higher."]}}